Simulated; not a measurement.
{"formula": "Ba2BiFeO6", "space_group": "Fm-3m", "property": "band gap", "method": {"name": "HSE06, without phonons or spin–orbit coupling, but for the values that name the coupling", "program": "dft", "known_error": "In our tests on 44 magnetic insulators of 3d metals, HSE06 missed the measured gap, mostly an edge of absorption, by 0.7 eV on average, and was usually too wide."}, "notes": ["Whether the gap is direct is judged in the zone of the magnetic cell, which is twice as large as the crystal's primitive cell and folds its bands.", "HSE06 can hold up moments and open a false gap in a compound that is really a metal, as many with one d electron or a mixed valence are.", "That is with the moments along c, and is only an estimate, since a magnet's band edges may be other states in the two methods.", "The remaining notes are on the crystal's structure and ground state.", "r²SCAN+U can choose the wrong magnetic order, or give one to a crystal that really has none."], "caution": "The crystal's structure or ground state is in some doubt; see the notes after the results.", "structure": {"cell": {"a": 8.266}, "sites": [["Ba", "8c", 0.25, 0.25, 0.25], ["Bi", "4a", 0, 0, 0], ["Fe", "4b", 0.5, 0.5, 0.5], ["O", "24e", 0.2554, 0, 0]], "relaxed_in": "r²SCAN+U (U = 2.5 eV on Fe)", "starting_structure": "a calculated one from the Alexandria database"}, "values": {"band_gap_eV": 1.12, "gap_type": "direct", "least_direct_gap_eV": 1.12, "band_gap_with_spin_orbit_eV": 1.15, "sizes_of_the_largest_moments_within_atomic_spheres_μB": {"Fe": 3.99}}, "ground_state": {"method": "r²SCAN+U", "program": "dft", "energy_above_hull_meV_per_atom": 0, "band_gap_eV": 0.44, "band_gap_with_spin_orbit_eV": 0.47, "magnetic_order": "antiferromagnetic"}, "notes_on_the_results": {"notes": ["The gap with spin–orbit coupling is HSE06's, plus the 0.03 eV that the coupling adds to the gap in r²SCAN+U on this structure.", "The coupling changes the ground state's gap, and its direct gaps on average, by so little that the bands are taken not to be inverted by it.", "The remaining notes are on the crystal's structure and ground state.", "In its magnetic order, a distortion strains the crystal by up to 0.2%, which is averaged out in the structure that is given."]}, "run_times": {"this_property": ["HSE06 single point (20 atoms, 32 k-points, spin-polarised): 22 s on 16 vCPUs (AMD EPYC)."]}}